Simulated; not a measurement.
{"formula": "Sc2SiTe", "space_group": "R-3m", "property": "band gap", "method": {"name": "HSE06, without phonons or spin–orbit coupling, but for the values that name the coupling", "program": "dft", "known_error": "In our tests HSE06 closed several narrow gaps, of up to 0.3 eV, and an optical one of 0.75 eV. A zero can also be false where the real crystal has a lower symmetry."}, "notes": ["The calculation keeps the crystal's symmetry, so it could miss a gap that needs orbitals or charges to order, or atoms to pair."], "structure": {"cell": {"a": 3.994, "c": 20.122}, "sites": [["Sc", "6c", 0, 0, 0.2613], ["Si", "3a", 0, 0, 0], ["Te", "3b", 0, 0, 0.5]], "relaxed_in": "r²SCAN", "starting_structure": "a calculated one from the Alexandria database"}, "values": {"band_gap_eV": 0.0, "band_gap_with_spin_orbit_eV": 0.0}, "ground_state": {"method": "r²SCAN", "program": "dft", "energy_above_hull_meV_per_atom": 45, "band_gap_eV": 0.0, "band_gap_with_spin_orbit_eV": 0.0, "magnetic_order": "none"}, "notes_on_the_results": {"notes": ["When HSE06 is made self-consistent with spin–orbit coupling, there is still no gap."]}, "run_times": {"this_property": ["HSE06 single point with band energies (4 atoms, 196 k-points, bands at 1 k-point): 21 s on 16 vCPUs (AMD EPYC).", "r²SCAN+SOC single point with band energies (4 atoms, 338 k-points, with a search for the band edges over many further k-points): 5 s on 16 vCPUs (AMD EPYC).", "HSE06+SOC single point with band energies (4 atoms, 196 k-points, bands at 1 k-point): 44 s on 16 vCPUs (AMD EPYC).", "Together these used 19 vCPU-minutes."]}}